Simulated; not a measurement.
{"series": "Monolayers of SnS's type, with Ge and S above, Sn and X below", "what_changes": "the element X", "about": "These values are gathered from the members' own records, and the series may have further members that aren't given here. A pair of members is compared in the methods that have both. The methods disagree on it if two put it in opposite orders, each by more than any stated margin, and it's otherwise too close to tell if one is within that margin. Signs are counted likewise. A percentage is null where the mean size is within the margin. Agreement between methods doesn't show that they're right.", "quantities": [{"quantity": "the size of the polarisation along x, in pC/m", "methods_and_checks": ["Plane-wave PAW DFT in VASP, for free-standing layers with static nuclei, each in its method's own structure. Any values in HSE06 or the RPA are instead single points on the r²SCAN+rVV10 structures. Each layer's type of structure is assumed, and it may never have been made in that form. The layer has two puckered planes, in a rectangular cell of 4 atoms. Its polar shift is the metals' along x (armchair), against the chalcogens that they face across the layer. The barrier is the top of the path over the polar form, with that form's lattice held. A free lattice could instead turn its polar axis by way of the form with the shift along the diagonal, which lies far lower. Polarisations, energies and gaps weren't checked against measurements. r²SCAN+rVV10's polar displacements are 21% off those measured in bulk crystals."], "members": [{"member": "SnGeSSe (Ge and S above, Sn and Se below)", "r²SCAN+rVV10": 452.0, "r²SCAN": 475.0, "PBEsol": 321.0, "LDA": 318.0, "HSE06": 450.0}, {"member": "SnGeS₂ (Ge and S above, Sn and S below)", "r²SCAN+rVV10": 457.0, "r²SCAN": 482.0, "PBEsol": 303.0, "LDA": 296.0, "HSE06": 454.0}], "agreement": {"margin": 2.0, "all methods": {"on_each_member's_sign": {"agree": 2, "disagree": 0}, "on_each_pair's_order": {"agree": 0, "disagree": 1}}, "r²SCAN against r²SCAN+rVV10": {"on_each_member's_sign": {"agree": 2, "disagree": 0}, "on_each_pair's_order": {"agree": 1, "disagree": 0}, "mean_difference": 24.0, "mean_absolute_difference_as_percent_of_the_mean_size": 5.3, "mean_absolute_difference_in_changes_between_members_as_percent_of_their_mean_size": 40.0}, "PBEsol against r²SCAN+rVV10": {"on_each_member's_sign": {"agree": 2, "disagree": 0}, "on_each_pair's_order": {"agree": 0, "disagree": 1}, "mean_difference": -142.0, "mean_absolute_difference_as_percent_of_the_mean_size": 31.4, "mean_absolute_difference_in_changes_between_members_as_percent_of_their_mean_size": 460.0}, "LDA against r²SCAN+rVV10": {"on_each_member's_sign": {"agree": 2, "disagree": 0}, "on_each_pair's_order": {"agree": 0, "disagree": 1}, "mean_difference": -148.0, "mean_absolute_difference_as_percent_of_the_mean_size": 32.5, "mean_absolute_difference_in_changes_between_members_as_percent_of_their_mean_size": 540.0}, "HSE06 against r²SCAN+rVV10": {"on_each_member's_sign": {"agree": 2, "disagree": 0}, "on_each_pair's_order": {"agree": 1, "disagree": 0}, "mean_difference": -2.5, "mean_absolute_difference_as_percent_of_the_mean_size": 0.6, "mean_absolute_difference_in_changes_between_members_as_percent_of_their_mean_size": 20.0}}}, {"quantity": "the barrier to uniform reversal with the lattice held, in meV per cell", "methods_and_checks": ["Plane-wave PAW DFT in VASP, for free-standing layers with static nuclei, each in its method's own structure. Any values in HSE06 or the RPA are instead single points on the r²SCAN+rVV10 structures. Each layer's type of structure is assumed, and it may never have been made in that form. The layer has two puckered planes, in a rectangular cell of 4 atoms. Its polar shift is the metals' along x (armchair), against the chalcogens that they face across the layer. The barrier is the top of the path over the polar form, with that form's lattice held. A free lattice could instead turn its polar axis by way of the form with the shift along the diagonal, which lies far lower. Polarisations, energies and gaps weren't checked against measurements. r²SCAN+rVV10's polar displacements are 21% off those measured in bulk crystals."], "members": [{"member": "SnGeSSe (Ge and S above, Sn and Se below)", "r²SCAN+rVV10": 514.83, "r²SCAN": 633.67, "PBEsol": 145.08, "LDA": 128.58, "HSE06": 507.41}, {"member": "SnGeS₂ (Ge and S above, Sn and S below)", "r²SCAN+rVV10": 424.43, "r²SCAN": 545.73, "PBEsol": 76.16, "LDA": 63.83, "HSE06": 411.12}], "agreement": {"margin": 0.5, "all methods": {"on_each_member's_sign": {"agree": 2, "disagree": 0}, "on_each_pair's_order": {"agree": 1, "disagree": 0}}, "r²SCAN against r²SCAN+rVV10": {"on_each_member's_sign": {"agree": 2, "disagree": 0}, "on_each_pair's_order": {"agree": 1, "disagree": 0}, "mean_difference": 120.0, "mean_absolute_difference_as_percent_of_the_mean_size": 25.6, "mean_absolute_difference_in_changes_between_members_as_percent_of_their_mean_size": 2.7}, "PBEsol against r²SCAN+rVV10": {"on_each_member's_sign": {"agree": 2, "disagree": 0}, "on_each_pair's_order": {"agree": 1, "disagree": 0}, "mean_difference": -359.0, "mean_absolute_difference_as_percent_of_the_mean_size": 76.4, "mean_absolute_difference_in_changes_between_members_as_percent_of_their_mean_size": 23.8}, "LDA against r²SCAN+rVV10": {"on_each_member's_sign": {"agree": 2, "disagree": 0}, "on_each_pair's_order": {"agree": 1, "disagree": 0}, "mean_difference": -373.0, "mean_absolute_difference_as_percent_of_the_mean_size": 79.5, "mean_absolute_difference_in_changes_between_members_as_percent_of_their_mean_size": 28.4}, "HSE06 against r²SCAN+rVV10": {"on_each_member's_sign": {"agree": 2, "disagree": 0}, "on_each_pair's_order": {"agree": 1, "disagree": 0}, "mean_difference": -10.4, "mean_absolute_difference_as_percent_of_the_mean_size": 2.2, "mean_absolute_difference_in_changes_between_members_as_percent_of_their_mean_size": 6.5}}}, {"quantity": "the energy with no polar shift over the polar form's, on that form's lattice, in meV per cell", "methods_and_checks": ["Plane-wave PAW DFT in VASP, for free-standing layers with static nuclei, each in its method's own structure. Any values in HSE06 or the RPA are instead single points on the r²SCAN+rVV10 structures. Each layer's type of structure is assumed, and it may never have been made in that form. The layer has two puckered planes, in a rectangular cell of 4 atoms. Its polar shift is the metals' along x (armchair), against the chalcogens that they face across the layer. The barrier is the top of the path over the polar form, with that form's lattice held. A free lattice could instead turn its polar axis by way of the form with the shift along the diagonal, which lies far lower. Polarisations, energies and gaps weren't checked against measurements. r²SCAN+rVV10's polar displacements are 21% off those measured in bulk crystals."], "members": [{"member": "SnGeSSe (Ge and S above, Sn and Se below)", "r²SCAN+rVV10": 603.44, "r²SCAN": 758.5, "PBEsol": 199.9, "LDA": 178.46, "HSE06": 586.55}, {"member": "SnGeS₂ (Ge and S above, Sn and S below)", "r²SCAN+rVV10": 497.21, "r²SCAN": 663.65, "PBEsol": 99.07, "LDA": 84.27, "HSE06": 475.3}], "agreement": {"margin": 0.5, "all methods": {"on_each_member's_sign": {"agree": 2, "disagree": 0}, "on_each_pair's_order": {"agree": 1, "disagree": 0}}, "r²SCAN against r²SCAN+rVV10": {"on_each_member's_sign": {"agree": 2, "disagree": 0}, "on_each_pair's_order": {"agree": 1, "disagree": 0}, "mean_difference": 161.0, "mean_absolute_difference_as_percent_of_the_mean_size": 29.2, "mean_absolute_difference_in_changes_between_members_as_percent_of_their_mean_size": 10.7}, "PBEsol against r²SCAN+rVV10": {"on_each_member's_sign": {"agree": 2, "disagree": 0}, "on_each_pair's_order": {"agree": 1, "disagree": 0}, "mean_difference": -401.0, "mean_absolute_difference_as_percent_of_the_mean_size": 72.8, "mean_absolute_difference_in_changes_between_members_as_percent_of_their_mean_size": 5.1}, "LDA against r²SCAN+rVV10": {"on_each_member's_sign": {"agree": 2, "disagree": 0}, "on_each_pair's_order": {"agree": 1, "disagree": 0}, "mean_difference": -419.0, "mean_absolute_difference_as_percent_of_the_mean_size": 76.1, "mean_absolute_difference_in_changes_between_members_as_percent_of_their_mean_size": 11.3}, "HSE06 against r²SCAN+rVV10": {"on_each_member's_sign": {"agree": 2, "disagree": 0}, "on_each_pair's_order": {"agree": 1, "disagree": 0}, "mean_difference": -19.4, "mean_absolute_difference_as_percent_of_the_mean_size": 3.5, "mean_absolute_difference_in_changes_between_members_as_percent_of_their_mean_size": 4.7}}}, {"quantity": "the polar shift along x, in Å", "methods_and_checks": ["Plane-wave PAW DFT in VASP, for free-standing layers with static nuclei, each in its method's own structure. Any values in HSE06 or the RPA are instead single points on the r²SCAN+rVV10 structures. Each layer's type of structure is assumed, and it may never have been made in that form. The layer has two puckered planes, in a rectangular cell of 4 atoms. Its polar shift is the metals' along x (armchair), against the chalcogens that they face across the layer. The barrier is the top of the path over the polar form, with that form's lattice held. A free lattice could instead turn its polar axis by way of the form with the shift along the diagonal, which lies far lower. Polarisations, energies and gaps weren't checked against measurements. r²SCAN+rVV10's polar displacements are 21% off those measured in bulk crystals."], "members": [{"member": "SnGeSSe (Ge and S above, Sn and Se below)", "r²SCAN+rVV10": 0.604, "r²SCAN": 0.674, "PBEsol": 0.378, "LDA": 0.358}, {"member": "SnGeS₂ (Ge and S above, Sn and S below)", "r²SCAN+rVV10": 0.582, "r²SCAN": 0.655, "PBEsol": 0.328, "LDA": 0.307}], "agreement": {"margin": 0.01, "all methods": {"on_each_member's_sign": {"agree": 2, "disagree": 0}, "on_each_pair's_order": {"agree": 1, "disagree": 0}}, "r²SCAN against r²SCAN+rVV10": {"on_each_member's_sign": {"agree": 2, "disagree": 0}, "on_each_pair's_order": {"agree": 1, "disagree": 0}, "mean_difference": 0.0715, "mean_absolute_difference_as_percent_of_the_mean_size": 12.1, "mean_absolute_difference_in_changes_between_members_as_percent_of_their_mean_size": 13.6}, "PBEsol against r²SCAN+rVV10": {"on_each_member's_sign": {"agree": 2, "disagree": 0}, "on_each_pair's_order": {"agree": 1, "disagree": 0}, "mean_difference": -0.24, "mean_absolute_difference_as_percent_of_the_mean_size": 40.5, "mean_absolute_difference_in_changes_between_members_as_percent_of_their_mean_size": 127.3}, "LDA against r²SCAN+rVV10": {"on_each_member's_sign": {"agree": 2, "disagree": 0}, "on_each_pair's_order": {"agree": 1, "disagree": 0}, "mean_difference": -0.26, "mean_absolute_difference_as_percent_of_the_mean_size": 43.9, "mean_absolute_difference_in_changes_between_members_as_percent_of_their_mean_size": 131.8}}}, {"quantity": "the gap, in eV", "methods_and_checks": ["Plane-wave PAW DFT in VASP, for free-standing layers with static nuclei, each in its method's own structure. Any values in HSE06 or the RPA are instead single points on the r²SCAN+rVV10 structures. Each layer's type of structure is assumed, and it may never have been made in that form. The layer has two puckered planes, in a rectangular cell of 4 atoms. Its polar shift is the metals' along x (armchair), against the chalcogens that they face across the layer. The barrier is the top of the path over the polar form, with that form's lattice held. A free lattice could instead turn its polar axis by way of the form with the shift along the diagonal, which lies far lower. Polarisations, energies and gaps weren't checked against measurements. r²SCAN+rVV10's polar displacements are 21% off those measured in bulk crystals."], "members": [{"member": "SnGeSSe (Ge and S above, Sn and Se below)", "r²SCAN+rVV10": 1.364, "r²SCAN": 1.426, "PBEsol": 0.854, "PBEsol with spin–orbit coupling": 0.811, "LDA": 0.848, "HSE06": 1.663}, {"member": "SnGeS₂ (Ge and S above, Sn and S below)", "r²SCAN+rVV10": 1.685, "r²SCAN": 1.727, "PBEsol": 1.257, "PBEsol with spin–orbit coupling": 1.211, "LDA": 1.239, "HSE06": 2.036}], "agreement": {"margin": 0.02, "all methods": {"on_each_member's_sign": {"agree": 2, "disagree": 0}, "on_each_pair's_order": {"agree": 1, "disagree": 0}}, "r²SCAN against r²SCAN+rVV10": {"on_each_member's_sign": {"agree": 2, "disagree": 0}, "on_each_pair's_order": {"agree": 1, "disagree": 0}, "mean_difference": 0.052, "mean_absolute_difference_as_percent_of_the_mean_size": 3.4, "mean_absolute_difference_in_changes_between_members_as_percent_of_their_mean_size": 6.2}, "PBEsol against r²SCAN+rVV10": {"on_each_member's_sign": {"agree": 2, "disagree": 0}, "on_each_pair's_order": {"agree": 1, "disagree": 0}, "mean_difference": -0.469, "mean_absolute_difference_as_percent_of_the_mean_size": 30.8, "mean_absolute_difference_in_changes_between_members_as_percent_of_their_mean_size": 25.5}, "PBEsol with spin–orbit coupling against r²SCAN+rVV10": {"on_each_member's_sign": {"agree": 2, "disagree": 0}, "on_each_pair's_order": {"agree": 1, "disagree": 0}, "mean_difference": -0.514, "mean_absolute_difference_as_percent_of_the_mean_size": 33.7, "mean_absolute_difference_in_changes_between_members_as_percent_of_their_mean_size": 24.6}, "LDA against r²SCAN+rVV10": {"on_each_member's_sign": {"agree": 2, "disagree": 0}, "on_each_pair's_order": {"agree": 1, "disagree": 0}, "mean_difference": -0.481, "mean_absolute_difference_as_percent_of_the_mean_size": 31.6, "mean_absolute_difference_in_changes_between_members_as_percent_of_their_mean_size": 21.8}, "HSE06 against r²SCAN+rVV10": {"on_each_member's_sign": {"agree": 2, "disagree": 0}, "on_each_pair's_order": {"agree": 1, "disagree": 0}, "mean_difference": 0.325, "mean_absolute_difference_as_percent_of_the_mean_size": 21.3, "mean_absolute_difference_in_changes_between_members_as_percent_of_their_mean_size": 16.2}}}]}